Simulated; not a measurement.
{"formula": "Ti2AuZn6", "space_group": "Cmmm", "property": "electric field gradients and quadrupole couplings", "method": {"name": "r²SCAN", "program": "dft", "known_error": "These runs use the DFT code's usual PAW data, as the ground state did."}, "notes": ["The gradients are for atoms at rest. Vzz is the tensor's principal value of largest size. A coupling is the size of eQVzz/h, for the isotope's tabulated quadrupole moment Q (Stone, IAEA, INDC(NDS)-0833, 2021). A site's number counts its element's sites in the structure's order.", "Spin–orbit coupling is left out, which can move the gradients at and beside Au. In our tests it moved some heavy elements' by next to nothing, and Bi's in Bi₂Se₃ by over half.", "The gradients are those of the magnetic state, whose order, uneven filling of the orbitals or slight distortion can give a site a gradient or an asymmetry that the structure's symmetry forbids. Where it makes a site's atoms differ, the largest is given. An NQR line leaves out the hyperfine field of that order, which would split it."], "caution": "Some of these results are doubtful; see the notes after them.", "values": {"sites": {"Ti": {"Vzz_1e21_V_per_m2": 3.03, "asymmetry": 0.68, "isotope": "49Ti", "quadrupole_coupling_size_MHz": 18.1, "highest_NQR_line_MHz": 3.69}, "Au": {"Vzz_1e21_V_per_m2": 7.63, "asymmetry": 0.16, "Vzz_axis": "along c", "isotope": "197Au", "quadrupole_coupling_size_MHz": 101, "highest_NQR_line_MHz": 50.7}, "Zn1": {"Vzz_1e21_V_per_m2": 3.47, "asymmetry": 0.42, "isotope": "67Zn", "quadrupole_coupling_size_MHz": 10.2, "highest_NQR_line_MHz": 2.98}, "Zn2": {"Vzz_1e21_V_per_m2": 4.0, "asymmetry": 0.45, "isotope": "67Zn", "quadrupole_coupling_size_MHz": 11.8, "highest_NQR_line_MHz": 3.42}}}, "structure": {"cell": {"a": 6.52, "b": 10.686, "c": 3.959}, "sites": [["Ti", "4i", 0, 0.2875, 0], ["Au", "2c", 0.5, 0, 0.5], ["Zn", "4g", 0.2075, 0, 0], ["Zn", "8q", 0.1881, 0.1453, 0.5]], "relaxed_in": "r²SCAN", "starting_structure": "a calculated one from the Alexandria database"}, "ground_state": {"method": "r²SCAN", "program": "dft", "energy_above_hull_meV_per_atom": 95, "magnetic_order": "antiferromagnetic", "kind_of_order_is_decided_in_this_method": false}, "notes_on_the_results": {"notes": ["By Löwdin's projections in the DFT code, Au's d orbitals hold 9.70 electrons, and dxy + dx²−y² − (dxz + dyz)/2 − dz² is −0.02, with z along the axis of Vzz. These counts move charge from anions to cations, so they compare only between sites with like neighbours, and to about 0.03 electron. A positive imbalance makes Vzz more positive, but uneven p orbitals, which aren't counted, often outweigh it.", "The gradient at Au is less sure than the known error says. Those of linear gold(I) were 11 to 38% too small, and those of square-planar gold(III) up to 1.9 mm/s off, most of all where the measured one is near zero.", "At Ti, Zn1 and Zn2, a coarser mesh of k-points may change the gradient by up to a quarter, or by 0.04 × 10²¹ V/m² where it is small.", "The remaining notes are on the crystal's structure and ground state.", "The magnetic order is undecided, since the lowest states are too close to rank with confidence. Only some starts reach its moments, and DFT often gives such a metal moments that the real one lacks, so this one's may not be real."]}, "run_times": {"this_property": ["r²SCAN single point with electric field gradients (18 atoms, 640 k-points, spin-polarised): 1.9 min on 16 vCPUs (Intel Xeon).", "r²SCAN single point with electric field gradients on a coarser k-mesh as a check (18 atoms, 384 k-points, spin-polarised): 2.5 min on 16 vCPUs (Intel Xeon).", "r²SCAN single point (18 atoms, 384 k-points, spin-polarised): 43 s on 16 vCPUs (AMD EPYC).", "Together these used 82 vCPU-minutes."]}}